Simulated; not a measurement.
{"formula": "ZrO2", "space_group": "P4_2/nmc", "property": "point defect", "of": {"defect": "Si on O's site"}, "method": {"name": "HSE06 supercell at one k-point, with the atoms relaxed from where r²SCAN left them after a search in PBEsol, and corrected for its size, with r²SCAN's changes of energy in a larger supercell of 144 atoms", "program": "VASP 6.6.1, with our DFT code for the band gap and the permittivities, and pydefect 0.10.1 for the correction", "known_error": "This sort of defect wasn't checked systematically, but donors' levels deeper than 0.1 eV were 0.3 eV from measured ones on average, and anion vacancies' 0.5 eV; those tests had no larger supercell and no relaxation in the hybrid. This method failed a later check on impurities of many sorts, though it would have passed without the cases in Ge. It missed 11 of 52 measured levels, and we allowed at most a fifth. With each missed one put at a band edge, it was off by 17% of the gap on average, and a guess of mid-gap by 24%. That leaves out 54 more, which it hadn't settled or hadn't been run for. Of the 33 in hosts other than Ge it missed 2, and was off by 9%, against that guess's 24%."}, "notes": ["Charges from +4 to −2 were calculated, in a supercell of 60 atoms whose images lie 9.6 Å apart. There, at one mean-value k-point, away from Γ, VASP relaxed 30 defect structures with PBEsol, and then, with r²SCAN, the best at each charge that the defect held. A relaxation stops, often at its first step in the second functional, once it is predicted to gain under 4 meV more in the first or 8 meV in the second, and that gain is counted. One that runs out of steps may have up to 50 meV left. The size correction (after Kumagai and Oba) uses a static permittivity of 18 to 75 by axis.", "The remaining notes are on the crystal's structure and ground state.", "The gap in r²SCAN is typically 20 to 30% too narrow, by our tests."], "caution": "Some of these results are doubtful; see the notes after them.", "structure": {"origin_choice": 2, "cell": {"a": 3.601, "c": 5.228}, "sites": [["Zr", "2a", 0.75, 0.25, 0.75], ["O", "4d", 0.25, 0.25, 0.0532]], "relaxed_in": "r²SCAN", "starting_structure": "a calculated one from the Materials Project"}, "values": {"host_band_gap_eV": 5.72, "stable_charges": [4, -2], "further_charges_may_be_stable": true, "transition_levels": [{"charges": "+4/-2", "above_valence_band_eV": 4.57, "below_conduction_band_eV": 1.15}]}, "ground_state": {"method": "r²SCAN", "program": "our DFT code", "energy_above_hull_meV_per_atom": 27, "magnetic_order": "none"}, "notes_on_the_results": {"notes": ["VASP then relaxed the perfect cell and eight of the defect's structures in HSE06, on the same lattice. The perfect cell's atoms hardly moved. The valence-band top is the perfect cell's highest level, moved by r²SCAN's step from its k-point to the true top. The gap of 5.72 eV is HSE06's by our DFT code on r²SCAN's structure, plus the 0.01 eV by which relaxing widened it at the cell's k-point.", "With r²SCAN, VASP also relaxed the states that are stable or nearly so in a larger supercell, of 144 atoms whose images lie 12.7 Å apart, and corrected them likewise. That changed their energies by +0.27 eV at +4, 0.00 eV at +3, −0.15 eV at +2, −0.25 eV at +1, 0.00 eV at 0, −0.04 eV at −1 and −0.29 eV at −2. HSE06 wasn't run in that cell, and its energies at those charges are given the same changes.", "As the Fermi level rises through the gap, the defect's charge goes from +4 to −2. (+4/−2) lies 4.57 eV above the valence-band top and 1.15 eV below the conduction-band bottom. It takes more than one electron at once (negative U), and there the charge +3 lies 0.13 eV higher, +2 lies 0.71 eV higher, +1 lies 0.45 eV higher, 0 lies 0.37 eV higher and −1 lies 0.47 eV higher.", "Counting from the valence-band top, the study from r²SCAN's energies, in HSE06's gap of 5.71 eV on r²SCAN's structure, has (+4/−2) at 4.53 eV.", "At a charge of −2, it has 4 Zr at 2.44 to 2.67 Å and 4 O at 2.74 to 2.95 Å, where O had 4 Zr at 2.07 to 2.40 Å and 4 O at 2.61 Å, and lies 0.6 Å off the site. At a charge of +4, it has 5 O at 1.72 to 1.90 Å, where O had 4 Zr at 2.07 to 2.40 Å (of which 4 Zr are now 2.58 to 4.18 Å away), and lies 1.7 Å off the site.", "At a charge of 0 it can rearrange, but the best such structure that was found misses being stable by 0.37 eV where it comes nearest: it has 1 O at 1.90 Å and 1 Zr at 2.52 Å, where O had 4 Zr at 2.07 to 2.40 Å (of which 3 Zr are now 2.55 to 3.94 Å away), and lies 1.5 Å off the site, and one O atom has moved 0.8 Å away from the defect's site.", "The defect's own relaxation in HSE06 gained 0.01 eV at +4, 0.04 eV at +3, 0.03 eV at +2, 0.02 eV at +1, 0.01 eV at 0, 0.02 eV at −1 and 0.02 eV at −2.", "The following capture's numbers are only for information, and aren't settled, since one of its two states isn't counted as stable. At a charge of −2 the defect can capture a hole from the valence-band top, which frees 4.10 eV. The atoms then move, by 7.8 amu^½ Å in mass-weighted distance, and give 1.14 eV to phonons, so the emission peaks at 2.96 eV. Of that relaxation, 0.44 eV is the correction for the cell's size, mostly for the ions' polarisation beyond it. The motion and its forces are only those within the cell. By the forces that set off that motion, the phonons' mean energy is 44 meV, and so the Huang–Rhys factor is 26. That makes the band 0.53 eV wide at half its height in the cold, and 0.64 eV at 300 K. The two states' parabolas cross 1.9 eV up, which is the classical barrier to capture without light. Any error in HSE06's gap passes into these energies. This capture is at the level (−1/−2), 4.10 eV above the valence-band top and 1.61 eV below the conduction-band bottom. That isn't among the levels above, since the state at a charge of −1 misses being stable by 0.47 eV where it comes nearest. In that state, with one unpaired electron and 71% of the atoms' spin on two Zr and one Si, it has 1 O at 2.08 Å and 2 Zr at 2.52 Å, where O had 4 Zr at 2.07 to 2.40 Å (of which 2 Zr are now 2.58 to 3.57 Å away), and lies 1.2 Å off the site.", "No charge more positive than +4 was calculated, though it may reach one, so a level may be missing. Only the nearest neighbours are listed, so longer bonds may be left out.", "HSE06 often makes so wide a gap too narrow, by a few tenths of an eV or, in the widest, by over 2 eV, so levels may lie further from one edge or both than is given, and one just inside the true gap may be missed.", "The functionals r²SCAN, HSE06 and DD-RSH-CAM agree that this defect can turn positive (a donor level) or negative (an acceptor level), and that it is stable at a charge of +4 and −2. A level counts here however deep it is, and needn't dope the crystal. Further charges may be stable in each. The one level that can be compared is (+4/−2): r²SCAN, HSE06 and DD-RSH-CAM put it 79%, 80% and 77% of the way up their gaps, and differ by 3% of the gap. These results aren't independent: each hybrid starts from r²SCAN's structures and spins and tries no other charge, and r²SCAN takes HSE06's band edges.", "The remaining notes are on the crystal's structure and ground state.", "The crystal lies 27 meV per atom above another structure of this formula, a measured one (COD 2300296) in space group P2_1/c."]}, "run_times": {"this_property": ["Our DFT code, r²SCAN single point (6 atoms, 150 k-points): 6 s on 4 vCPUs (Intel Xeon).", "Our DFT code, HSE06 single point with band energies (6 atoms, 72 k-points, bands at 4 k-points): 11 s on 16 vCPUs (AMD EPYC).", "Our DFT code, r²SCAN single point with band energies (6 atoms, 256 k-points, bands at 4 k-points): 9 s on 4 vCPUs (Intel Xeon).", "Our DFT code, r²SCAN DFPT Γ-point phonons, permittivity and Born charges with their ground state (6 atoms, 150 k-points, further k-points of its own for the field's response): 19 s on 4 vCPUs (AMD EPYC).", "pydefect, finite-size charge corrections, 52 runs: 2 to 5 s each on 4 vCPUs, summing to 2.2 min.", "Its runs, timed or not, include those on the perfect crystal, and the semilocal search for the defect's structures."]}}